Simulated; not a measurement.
{"formula": "SrEuTiO4", "space_group": "I4mm", "property": "effective masses", "method": {"name": "r²SCAN without spin–orbit coupling or phonons, as the bare bands' conductivity masses, averaged over each edge's carriers at 300 K", "program": "The DFT code and BoltzTraP2 26.3.1", "known_error": "We have no test on magnets or on bands as narrow as its holes', whose masses depend strongly on the functional, and whose real carriers often hop as small polarons."}, "notes": ["A carrier's mass is the harmonic mean over directions.", "The distance to the next band is the least at one k-point, among the states within 0.1 eV of the edge.", "Spin–orbit coupling on its heavy atoms can change the masses markedly.", "The moments are held in their order, which a real crystal may have lost at 300 K. Another order, even of nearly the same energy, can halve or double a heavy mass.", "Values are capped at 50 mₑ. A heavier mass is only rough, and the interpolation's noise can make it far too light.", "r²SCAN puts europium's filled 4f states too high, so the holes here may be theirs where a real crystal's aren't.", "The remaining notes are on the crystal's structure and ground state.", "r²SCAN can make the volume of a compound of divalent Eu 5% too small.", "r²SCAN puts europium's filled 4f states too high, so the real gap may be much wider than r²SCAN's.", "r²SCAN can choose the wrong magnetic order, or give one to a crystal that really has none."], "caution": "Some of these results are doubtful; see the notes after them.", "values": {"electron_mass_mₑ": 2.7, "electron_masses_by_direction_mₑ": {"in the ab plane": 1.8, "along c": "over 50"}, "electron_density_of_states_mass_mₑ": 5.8, "effective_density_of_conduction_states_at_300_K_per_cm3": 3.5e+20, "distance_to_the_next_conduction_band_of_its_spin_eV": 0.23, "hole_mass_mₑ": 30, "hole_masses_by_direction_mₑ": {"in the ab plane": 20, "along c": "over 50"}, "hole_density_of_states_mass_mₑ": 35, "effective_density_of_valence_states_at_300_K_per_cm3": 5.2e+21, "distance_to_the_next_valence_band_of_its_spin_eV": 0.0}, "structure": {"cell": {"a": 3.887, "c": 12.443}, "sites": [["Sr", "2a", 0, 0, 0], ["Eu", "2a", 0, 0, 0.2885], ["Ti", "2a", 0, 0, 0.6454], ["O", "2a", 0, 0, 0.4841], ["O", "2a", 0, 0, 0.8057], ["O", "4b", 0, 0.5, 0.1475]], "relaxed_in": "r²SCAN", "starting_structure": "a calculated one, made by putting other elements into a structure from the Materials Project or the Crystallography Open Database and relaxing it with the learned potential PET-OMat"}, "ground_state": {"method": "r²SCAN", "program": "dft", "energy_above_hull_meV_per_atom": 0, "magnetic_order": "antiferromagnetic"}, "notes_on_the_results": {"notes": ["Electrons: 1.81 mₑ in the ab plane and 230 along c, with a harmonic mean of 2.70. Their density-of-states mass, with all bands and valleys, is 5.84 mₑ. At the edge's own wavevector, the next band of its spin lies 0.31 eV higher. Among the states within 0.1 eV of the edge, that vertical distance falls to about 0.23 eV.", "Holes: 20.1 mₑ in the ab plane and 540 along c, with a harmonic mean of 29.6. Their density-of-states mass, with all bands and valleys, is 35.0 mₑ. At the edge's own wavevector, the next band of its spin lies 0.07 eV lower. Among the states within 0.1 eV of the edge, that vertical distance falls to zero.", "The gap of these bands, 0.14 eV, is well under HSE06's, 0.68, so their edges may be other states than the real ones, or have other shapes.", "The magnetic cell is twice as large as the crystal's primitive cell. That folds the bands, so the next band can be the same one, brought from another wavevector."]}, "run_times": {"this_property": ["r²SCAN single point with band energies, 5 runs (14 atoms, 512 k-points, spin-polarised): from 46 s (bands at 62 k-points) to 2.8 min (bands at 320 k-points) on 16 vCPUs (Intel Xeon), summing to 8.2 min.", "BoltzTraP2, band interpolation and Boltzmann transport (14 atoms, 20 bands, 540 irreducible k-points): 10 s on 4 vCPUs (AMD EPYC).", "Together these used 2.2 vCPU-hours."]}}